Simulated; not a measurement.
{"formula": "SrSnO3", "space_group": "I4/mcm", "property": "point defect", "of": {"defect": "interstitial Sn"}, "method": {"name": "DD-RSH-CAM supercell at one k-point, with the atoms held where r²SCAN left them after a search in PBEsol, and corrected for its size", "program": "VASP 6.6.1, with our DFT code for the band gap and the permittivities, and pydefect 0.10.1 for the correction", "known_error": "This sort of defect wasn't checked systematically, but donors' levels deeper than 0.1 eV were 0.4 eV from measured ones on average, and anion vacancies' 0.2 eV."}, "notes": ["Charges from +4 to 0 were calculated, in a supercell of 60 atoms whose images lie 9.9 Å apart. There, at one mean-value k-point, away from Γ, VASP relaxed 19 defect structures with PBEsol, and then, with r²SCAN, the best at each charge that the defect held. A relaxation stops, often at its first step in the second functional, once it is predicted to gain under 4 meV more in the first or 8 meV in the second, and that gain is counted. One that runs out of steps may have up to 50 meV left. The size correction (after Kumagai and Oba) uses a static permittivity of 15.2 to 18.8 by axis.", "Only its likeliest places were calculated, so a lower one may have been missed. Only the nearest neighbours are listed, so longer bonds may be left out.", "The remaining notes are on the crystal's structure and ground state.", "A real form can lie above another if it is made at high pressure or temperature. DFT can also misrank two forms, as r²SCAN puts rutile above anatase, and hcp Co above bcc.", "The gap in r²SCAN is typically 20 to 30% too narrow, by our tests."], "caution": "Some of these results are doubtful; see the notes after them.", "structure": {"cell": {"a": 5.675, "c": 8.225}, "sites": [["Sr", "4b", 0, 0.5, 0.25], ["Sn", "4c", 0, 0, 0], ["O", "4a", 0, 0, 0.25], ["O", "8h", 0.1979, 0.6979, 0]], "relaxed_in": "r²SCAN", "starting_structure": "a calculated one from the Materials Project"}, "values": {"host_band_gap_eV": 4.81, "stable_charges": [4, 2, 1, 0], "further_charges_may_be_stable": true, "transition_levels": [{"charges": "+4/+2", "above_valence_band_eV": 3.13, "below_conduction_band_eV": 1.68}, {"charges": "+2/+1", "above_valence_band_eV": 4.76, "below_conduction_band_eV": 0.05, "kind": "shallow donor"}, {"charges": "+1/0", "above_valence_band_eV": 4.8, "below_conduction_band_eV": 0.01, "kind": "shallow donor"}]}, "ground_state": {"method": "r²SCAN", "program": "our DFT code", "energy_above_hull_meV_per_atom": 7, "magnetic_order": "none"}, "notes_on_the_results": {"notes": ["VASP then ran DD-RSH-CAM on five of the defect's structures and on the perfect cell, with the atoms held. Those are the states that were stable in r²SCAN or might become so, and the hybrid hasn't tested any other charge. The valence-band top is the perfect cell's highest level, moved by r²SCAN's step from its k-point to the true top, and the gap of 4.8 eV is DD-RSH-CAM's by our DFT code. These values leave out spin–orbit coupling, which hardly changes the ground state's gap. DD-RSH-CAM's share of exact exchange falls from 100% at short range to 25% at long range, which is the inverse of the crystal's electronic permittivity, and is half way between at 0.3 Å.", "As the Fermi level rises through the gap, the defect's charge goes from +4 to +2, then +1, then 0. (+4/+2) lies 3.13 eV above the valence-band top and 1.68 eV below the conduction-band bottom. It takes more than one electron at once (negative U), and there the charge +3 lies 0.41 eV higher. (+2/+1) is shallow: no deeper state of its electron was found, and a hydrogen-like model with a calculated band mass of 0.31 free-electron masses binds it by roughly 0.054 eV. (+1/0) is shallow: no deeper state of its electron was found, and a hydrogen-like model with a calculated band mass of 0.31 free-electron masses binds it by roughly 0.014 eV. No negative state was found to be stable in the gap.", "Counting from the valence-band top, the study from r²SCAN's energies, in HSE06's gap of 3.5 eV, has (+4/+2) at 2.13 eV; (+2/+1) shallow, about 0.054 eV from the conduction-band bottom by a hydrogen-like model; (+1/0) shallow, about 0.014 eV from the conduction-band bottom by a hydrogen-like model. That puts (+4/+2) 1.35 eV below HSE06's conduction-band bottom.", "At a charge of +2, it has 4 O at 2.08 to 2.38 Å, and one Sr atom has moved 1.2 Å away from it. At a charge of +4, it has 6 O at 2.02 to 2.17 Å, and one Sr atom has moved 1.1 Å away from it.", "At a charge of +1, DD-RSH-CAM leaves a force of 1.2 eV/Å, net of any in the perfect cell, on an atom of a localised state that misses being stable by 0.23 eV, so that state might gain up to some tenths of an eV by relaxing.", "No run was made at a negative charge, since the search stops where PBEsol shows no level of the defect's own for more electrons, so such a state isn't ruled out. No search was made for a distortion that traps its electron on the host's atoms, and one so light is taken to stay free.", "A shallow level's depth isn't the hybrid's own, since the model takes its mass and permittivity from the study in r²SCAN. In our tests on nine oxides of Zn, Cd or main-group metals, DD-RSH-CAM's gap was always wider than the measured one, by 0.7 eV on average. So this gap may be too wide, and levels may lie nearer one edge or both than is given.", "The remaining notes are on the crystal's structure and ground state.", "The crystal lies 7 meV per atom above another structure of this formula, a measured one (COD 9014162) in space group Pnma."]}, "run_times": {"this_property": ["Our DFT code, r²SCAN DFPT permittivity and Born charges with their ground state (10 atoms, 5×5×5 k-mesh, further k-points of its own for the field's response): 8 s on 16 vCPUs (AMD EPYC).", "Our DFT code, RPA@r²SCAN dielectric matrix at one q-point with its ground state (10 atoms, 4 k-points, 1,189 empty bands, 150 eV screening cutoff): 12 s on 16 vCPUs (AMD EPYC).", "Our DFT code, DD-RSH-CAM single point (10 atoms, 75 k-points): 19 s on 16 vCPUs (AMD EPYC).", "Our DFT code, DD-RSH-CAM's screened stand-in single point with band energies (10 atoms, 75 k-points, bands at 3 k-points): 32 s on 16 vCPUs (AMD EPYC).", "Our DFT code, HSE06 single point with band energies (10 atoms, 75 k-points, bands at 3 k-points): 27 s on 16 vCPUs (AMD EPYC).", "Our DFT code, r²SCAN single point with band energies (10 atoms, 5×5×5 k-mesh, bands at 4 k-points): 6 s on 4 vCPUs (AMD EPYC).", "Our DFT code, r²SCAN DFPT Γ-point phonons, permittivity and Born charges with their ground state (10 atoms, 5×5×5 k-mesh, further k-points of its own for the field's response): 19 s on 16 vCPUs (AMD EPYC).", "pydefect, finite-size charge corrections, 21 runs: 2 to 3 s each on 4 vCPUs, summing to 54 s.", "Its runs, timed or not, include those on the perfect crystal, and the semilocal search for the defect's structures."]}}